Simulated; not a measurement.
{"formula": "CsK2Ag3Bi2", "space_group": "R-3m", "property": "spin–orbit splittings at the band edges", "method": {"name": "r²SCAN with spin–orbit coupling", "program": "dft", "known_error": "In our tests on 11 semiconductors with no atom heavier than tellurium, r²SCAN's split-off energies were typically 5% under the measured ones (in Carrier and Wei, arXiv:cond-mat/0403409), while its gaps are usually too narrow, and its spin splittings have had only one test against measurement (Sakano et al., arXiv:1205.3005)."}, "notes": ["The bands, and so the gap, were made self-consistent with spin–orbit coupling, with no atom moved.", "The crystal has an inversion, which with time reversal keeps every level twofold, so no band's spins are split.", "Coordinates of k are in the reciprocal axes of the conventional cell.", "The remaining notes are on the crystal's structure and ground state.", "The gap in r²SCAN+rVV10 is typically 20 to 30% too narrow, by our tests.", "With spin–orbit coupling a gap in r²SCAN+rVV10 is usually too narrow, so it needn't be nearer the real one than the gap without."], "structure": {"cell": {"a": 6.249, "c": 23.286}, "sites": [["Cs", "3a", 0, 0, 0], ["K", "6c", 0, 0, 0.4166], ["Ag", "9d", 0.5, 0, 0.5], ["Bi", "6c", 0, 0, 0.2581]], "relaxed_in": "r²SCAN+rVV10", "starting_structure": "a calculated one from the Open Quantum Materials Database"}, "values": {"r²SCAN_gap_without_the_coupling_eV": 1.21, "r²SCAN_gap_with_the_coupling_eV": 0.91, "valence_top_at": "zone-boundary point k = (0, 0, 1.5)", "conduction_bottom_at": "zone-boundary point k = (0, 0, 1.5)", "valence_spin_splitting_meV": 0, "valence_spin_splitting_coefficient_α_eV_Å": 0, "conduction_spin_splitting_meV": 0, "conduction_spin_splitting_coefficient_α_eV_Å": 0}, "ground_state": {"method": "r²SCAN+rVV10", "program": "dft", "energy_above_hull_meV_per_atom": 0, "magnetic_order": "none"}, "notes_on_the_results": {"notes": ["Without the coupling, neither edge is a threefold level that lies clear of the other bands, so no split-off energy is given."]}, "run_times": {"this_property": ["r²SCAN single point, 2 runs (8 atoms): 7 s (49 k-points) and 15 s (196 k-points) on 4 vCPUs (Intel Xeon).", "r²SCAN single point with band energies, 3 runs (8 atoms, 49 k-points): from 13 s (bands at 17 k-points) to 23 s (bands at 30 k-points) on 4 vCPUs (Intel Xeon), summing to 54 s.", "r²SCAN+SOC single point with band energies (8 atoms, 49 k-points, with a search for the band edges over many further k-points): 18 s on 16 vCPUs (Intel Xeon).", "Together these used 9.9 vCPU-minutes."]}}